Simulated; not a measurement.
{"formula": "Ti4Ru5Sn", "space_group": "P4/mmm", "property": "Mössbauer parameters", "of": {"nucleus": "119Sn"}, "method": {"name": "r²SCAN", "program": "dft", "known_error": "In our tests its isomer shifts missed 27 measured ones by 0.12 mm/s on average, and its splittings were typically a quarter off, and too large for tin(II)."}, "notes": ["The parameters are for atoms at rest. Velocities are for the γ ray of 23.87 keV. The splitting has the sign of eQVzz, for the excited level's tabulated quadrupole moment Q of −132 mb (Stone, IAEA, INDC(NDS)-0833, 2021).", "The isomer shift is against CaSnO₃ or SnO₂, from the density at the nucleus by a straight line that is fitted to the measured shifts of 27 sites. How well it ranks similar crystals hasn't been tested.", "Spin–orbit coupling is left out, which can move the gradients at and beside Sn. In our tests it moved some heavy elements' by next to nothing, and Bi's in Bi₂Se₃ by over half."], "structure": {"cell": {"a": 3.093, "c": 15.459}, "sites": [["Ti", "2g", 0, 0, 0.0985], ["Ti", "2g", 0, 0, 0.2962], ["Ru", "1c", 0.5, 0.5, 0], ["Ru", "2h", 0.5, 0.5, 0.1971], ["Ru", "2h", 0.5, 0.5, 0.3926], ["Sn", "1b", 0, 0, 0.5]], "relaxed_in": "r²SCAN", "starting_structure": "a calculated one from the Alexandria database"}, "values": {"sites": {"Sn": {"isomer_shift_mm_per_s": 1.2, "quadrupole_splitting_mm_per_s": 0.6, "Vzz_1e21_V_per_m2": -7.25, "asymmetry": 0, "Vzz_axis": "along c"}}}, "ground_state": {"method": "r²SCAN", "program": "dft", "energy_above_hull_meV_per_atom": 56, "magnetic_order": "none"}, "notes_on_the_results": {"notes": ["By Löwdin's projections, Sn's valence shell holds 1.20 s and 2.76 p electrons, of which the p orbital along the axis of Vzz holds 1.01 electrons, and the two across it 0.87 each on average. These counts move charge from anions to cations, so they compare only between sites with like neighbours, and to about 0.03 electron. In our tests an imbalance of under 0.2 electron followed the gradient poorly. In a few test crystals an s electron was worth about +3.6 mm/s of shift, and a p electron −0.4."]}, "run_times": {"this_property": ["r²SCAN single point with electric field gradients, 2 runs (10 atoms): 16 s (2,704 k-points) and 16 s (1,350 k-points) on 16 vCPUs (AMD EPYC).", "r²SCAN single point (10 atoms, 576 k-points): 27 s on 4 vCPUs (AMD EPYC).", "Together these used 10 vCPU-minutes."]}}